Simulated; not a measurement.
{"formula": "Li2NiH6", "space_group": "Fm-3m", "property": "effective masses", "method": {"name": "r²SCAN without spin–orbit coupling or phonons, as the bare bands' conductivity masses, averaged over each edge's carriers at 300 K", "program": "The DFT code and BoltzTraP2 26.3.1", "known_error": "We have no test on the edges of a gap that may lie between d levels, whose masses depend strongly on the functional."}, "notes": ["The distance to the next band is the least at one k-point, among the states within 0.1 eV of the edge.", "Coordinates of k are in the reciprocal axes of the conventional cell.", "The remaining notes are on the crystal's structure and ground state.", "The gap in r²SCAN is typically 20 to 30% too narrow, by our tests."], "values": {"electron_mass_mₑ": 0.47, "electron_density_of_states_mass_mₑ": 1.0, "effective_density_of_conduction_states_at_300_K_per_cm3": 2.6e+19, "conduction_bottom_at": "X", "distance_to_the_next_conduction_band_eV": 4.44, "hole_mass_mₑ": 0.79, "hole_density_of_states_mass_mₑ": 5.0, "effective_density_of_valence_states_at_300_K_per_cm3": 2.8e+20, "valence_top_at": "near k = (0.35, 0.35, 0.03)", "distance_to_the_next_valence_band_eV": 0.28}, "structure": {"cell": {"a": 6.371}, "sites": [["Li", "8c", 0.25, 0.25, 0.25], ["Ni", "4a", 0, 0, 0], ["H", "24e", 0.2323, 0, 0]], "relaxed_in": "r²SCAN", "starting_structure": "a calculated one from the Alexandria database"}, "ground_state": {"method": "r²SCAN", "program": "dft", "energy_above_hull_meV_per_atom": 8, "magnetic_order": "none"}, "run_times": {"this_property": ["r²SCAN single point with band energies, 7 runs (9 atoms, 5×5×5 k-mesh): from 3 s (bands at 1 k-point) to 6 s (bands at 320 k-points) on 4 vCPUs (Intel Xeon), summing to 34 s.", "BoltzTraP2, band interpolation and Boltzmann transport (9 atoms, 4 bands, 494 irreducible k-points): 28 s on 4 vCPUs (AMD EPYC).", "Together these used 4.1 vCPU-minutes."]}}